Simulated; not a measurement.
{"formula": "YIn2GeTe4", "space_group": "P2/m", "property": "optical response and colour of a metal", "method": {"name": "r²SCAN+rVV10", "program": "dft", "known_error": "In our tests on 21 metals, its reflectance near 633 nm missed the measured one by 4 percentage points in the median, but by 19 to 28 in copper, TiN and AuAl₂, and in an earlier test by 38 in VN."}, "notes": ["The spectrum is that of independent particles, without local fields or spin–orbit coupling. The free electrons' damping isn't calculated, but taken as 0.1 eV. The transitions between bands are smeared by 0.1 eV, and their lifetimes, which would smooth peaks and dips, are left out.", "A reflectance is a flat surface's at normal incidence, and the colour is that of its mirror reflection in daylight. They and ε are means over polarisations. The film is free-standing and has that mean ε, and the sunlight is AM1.5G. The sphere is far smaller than the wavelength, and a value for a range is a mean over photon energy. The dip is the lowest clear local minimum from 390 to 750 nm, and its place is only rough.", "The lowest plasmon is taken as the first energy at which ε₁ rises through zero with an ε₂ under 2, or under 5 if that zero is sharp. The strongest peak of energy loss can lie far higher. Over 8 eV ε₁ often grazes zero, so the plasmon can be many eV wide, and another zero could have counted. Its energy hasn't been tested against measurement."], "structure": {"cell": {"a": 7.605, "b": 4.313, "c": 7.821, "beta": 108.66}, "sites": [["Y", "1a", 0, 0, 0], ["In", "1f", 0, 0.5, 0.5], ["In", "1g", 0.5, 0, 0.5], ["Ge", "1e", 0.5, 0.5, 0], ["Te", "2m", 0.2564, 0, 0.7669], ["Te", "2n", 0.2475, 0.5, 0.2333]], "relaxed_in": "r²SCAN+rVV10", "starting_structure": "a calculated one from the Alexandria database"}, "values": {"unscreened_plasma_energy_of_free_electrons_eV": 2.22, "least_unscreened_plasma_energy_over_polarisations_eV": 1.8, "polarisation_of_plasmon_and_onset": "in the direction in which the crystal conducts best", "lowest_plasmon_eV": 14.92, "interband_onset_eV": null, "reflectance_percent": {"450 nm": 52, "550 nm": 48, "633 nm": 52, "650 nm": 51}, "permittivity_at_633_nm": {"ε1": 14, "ε2": 24}, "dip_in_reflectance": {"wavelength_nm": 530, "reflectance_percent": 47}, "interband_ε2": {"0.5 eV": 19, "0.75 eV": 15, "1 eV": 8.5, "1.25 eV": 6.5, "1.5 eV": 16, "2 eV": 25, "3 eV": 23, "5 eV": 6.5}, "colour_CIELAB": {"L*": 76, "a*": 5, "b*": -2, "C*": 5}, "sunlight_absorbed_by_an_opaque_piece_percent": 52, "daylight_through_a_10_nm_film_percent": 21, "width_of_hyperbolic_range_eV": 0.0, "absorption_of_a_small_sphere_in_water_um2_per_um3": {"400 to 700 nm": 9.7, "700 to 1350 nm": 2.9}, "mean_interband_ε2_from_800_to_2500_nm": 12}, "ground_state": {"method": "r²SCAN+rVV10", "program": "dft", "energy_above_hull_meV_per_atom": 135, "magnetic_order": "none"}, "notes_on_the_results": {"notes": ["The free electrons' plasma energy is 2.22 eV (2.5 along b, 2.3 at 39° from c and 1.8 at 20° from a). The plasmon is given for light polarised in the direction in which the crystal conducts best. That polarisation's ε₁ first rises through zero at 0.78 eV, but with an ε₂ of 16 that is too damped to count as a plasmon. The lowest zero that is sharp, or has little loss, is the plasmon at 14.92 eV.", "Up to 8 eV, the mean ε₂ of the transitions between bands has local peaks of 25 at 2.0 eV and 23 at 2.9 eV. For light polarised in the direction in which the crystal conducts best, the ε₂ of the transitions between bands is already over 1 at 0.3 eV, the lowest energy that is looked at, so no onset is given. A clear window, in which it stays under 1 just above the plasmon, is looked for only where the plasmon lies under 5 eV.", "At 633 nm, depending on the polarisation, the reflectance runs from 50 to 53%, a contrast of 2 points by the unrounded values.", "The absorption of a small sphere of it in water has no strong, clear peak between 0.5 and 5 eV, but rises to 79 μm² per μm³ by 5 eV. The sphere's plasmon needs ε₁ near −3.5 and a small ε₂.", "From 0.37 eV to 0.78 eV, ε₁ is negative for one polarisation and positive for another, and that is the widest of several such stretches. But to count as hyperbolic it has to be larger in size than ε₂ in both, and no such range is 0.05 eV wide. Within that stretch it comes nearest at 0.46 eV, where ε is −13 + 33i along b and 7.5 + 17i at 9° from a."]}, "run_times": {"this_property": ["r²SCAN+rVV10 single point with independent-particle optics (8 atoms, 250 k-points, 129 bands, k·p interpolation between the k-points): 34 s on 16 vCPUs (AMD EPYC)."]}}